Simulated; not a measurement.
{"material": "amorphous Al₀.₆Pr₀.₄O₁.₅ on 4H-SiC", "family": "amorphous insulators on GaN and silicon carbide", "design": {"channel": "4H-SiC", "host": "Al", "guest": "Pr", "share": 0.4, "nitrogen": 0}, "what": "one periodic stack of amorphous Al₀.₆Pr₀.₄O₁.₅ and 4H-SiC(0001), with two interfaces", "formula": "Al24Pr16C120H24O72Si120", "method": "Quenched from the melt with the learned potential PET-MAD, and partly relaxed in r²SCAN (our DFT code) with the channel's inner planes held. The barriers use this stack's line-up, HSE06 edges for the channel, and dielectric-dependent PBE0 edges for the vibrating glass. The channel is two mirrored halves, whose backs are capped with hydrogen and face each other across a gap.", "check_against_measurements": {"summary": "Barriers for holes were compared with 18 photoemission values from three groups, mostly of simple oxides on GaN. A change of insulator within one group's values was 0.63 eV off, against 1.03 eV for predicting no change, but among the metal oxides alone it was hardly better than predicting no change. Barriers for electrons failed the same check (1.6 eV off, no better than no change), and oxynitrides, the interface's own dipole and the other properties are unchecked.", "properties": {"barrier for holes": {"bar": "missed, with an error in a change of 0.63 eV, where 0.5 was allowed and predicting no change gives 1.03", "least_change_taken_as_resolved": "0.65 eV"}}, "failed": {"barrier for electrons": "an error in a change of 1.63 eV, against a bar of 0.50 and 1.60 for predicting no change"}}, "known_limit": "Against 12 measured cases on GaN and SiC, ten of this method's conduction edges were within about 0.8 eV, as often high as low. MgO's was about 3 eV too low, and that of an oxide of Al and Ti 1.5 eV too high. So a change in the barrier for electrons between insulators was no better than predicting none. Where our DFT code holds a lanthanide's 4f shell in the core, it uses pslibrary's PAW files with an added f projector. That projector was set by agreement with VASP, so a repeat in VASP isn't wholly independent.", "caveats": ["The learned potential treated Pr as La. DFT has Pr with its 4f shell in the core, so the edges leave out any 4f levels.", "By our own rule, a cell is partly crystallised if its cations' strongest Bragg peak is over half a perfect crystal's. Glassy ones have 0.15 to 0.4 of it, and some lie between.", "The hybrid's gaps of these glasses can miss those of real films by about 2 eV either way. Silica's is 9.9 eV against a measured 8.9 (Afanas'ev and Stesmans, 2000), and MgO's barriers on GaN are 2.3 eV for holes and 0.1 for electrons, against a measured 1.2 and 2.8 (Supardan and colleagues, 2019)."], "against_photoemission": "This very pair wasn't compared. In the check's Al₂O₃ on 4H-SiC, the insulator's conduction edge over the channel's valence edge is 0.82 eV below one group's measured value, and the barrier for holes is 0.71 eV above one group's measured value. This design may miss by another amount.", "quench_ps": 13.8, "partly_crystallised": false, "strongest_bragg_peak_of_the_cations": 0.221, "barriers_ev": {"electrons": 0.414, "holes": 2.623}, "r2scan_gap_at_one_k_point_ev": 2.902, "largest_force_left_ev_angstrom": 0.064, "structure_from_learned_potential": {"lattice_angstrom": [[9.228, 5.328, 0.0], [-9.228, 5.328, 0.0], [0.0, 0.0, 45.282]], "sites_fractional": [["Si", 0.004, 0.5063, 0.6071], ["Si", 0.1624, 0.8365, 0.6034], ["Si", 0.9984, 0.9993, 0.6031], ["Si", 0.1712, 0.3345, 0.605], ["Si", 0.3266, 0.6698, 0.6038], ["Si", 0.3327, 0.1673, 0.6081], ["Si", 0.5025, 0.5065, 0.6058], ["Si", 0.6672, 0.8339, 0.6027], ["Si", 0.4998, 0.9976, 0.6063], ["Si", 0.6669, 0.3356, 0.6068], ["Si", 0.8299, 0.6656, 0.6043], ["Si", 0.8361, 0.165, 0.606], ["C", 0.1624, 0.6693, 0.5902], ["C", 0.3341, 0.002, 0.5924], ["C", 0.1679, 0.166, 0.5915], ["C", 0.335, 0.5046, 0.5917], ["C", 0.4985, 0.8327, 0.5908], ["C", 0.4995, 0.3351, 0.593], ["C", 0.667, 0.6674, 0.5901], ["C", 0.8335, 0.0019, 0.59], ["C", 0.6682, 0.1682, 0.5933], ["C", 0.834, 0.4999, 0.5924], ["C", 0.9959, 0.8322, 0.59], ["C", 0.0011, 0.3362, 0.593], ["Si", 0.1655, 0.6667, 0.5491], ["Si", 0.3338, 0.0009, 0.5502], ["Si", 0.1675, 0.1666, 0.5498], ["Si", 0.334, 0.5009, 0.5497], ["Si", 0.4994, 0.8332, 0.5493], ["Si", 0.4996, 0.3333, 0.5505], ["Si", 0.6666, 0.6664, 0.549], ["Si", 0.8335, 0.0008, 0.5489], ["Si", 0.667, 0.1672, 0.5504], ["Si", 0.8335, 0.4996, 0.55], ["Si", 0.999, 0.8328, 0.5489], ["Si", 0.9999, 0.334, 0.5503], ["C", 0.1667, 0.5, 0.5358], ["C", 0.3333, 0.8333, 0.5358], ["C", 0.1667, 1.0, 0.5358], ["C", 0.3333, 0.3333, 0.5358], ["C", 0.5, 0.6667, 0.5358], ["C", 0.5, 0.1667, 0.5358], ["C", 0.6667, 0.5, 0.5358], ["C", 0.8333, 0.8333, 0.5358], ["C", 0.6667, 1.0, 0.5358], ["C", 0.8333, 0.3333, 0.5358], ["C", 0.0, 0.6667, 0.5358], ["C", 0.0, 0.1667, 0.5358], ["Si", 0.1667, 0.5, 0.494], ["Si", 0.3333, 0.8333, 0.494], ["Si", 0.1667, 1.0, 0.494], ["Si", 0.3333, 0.3333, 0.494], ["Si", 0.5, 0.6667, 0.494], ["Si", 0.5, 0.1667, 0.494], ["Si", 0.6667, 0.5, 0.494], ["Si", 0.8333, 0.8333, 0.494], ["Si", 0.6667, 1.0, 0.494], ["Si", 0.8333, 0.3333, 0.494], ["Si", 0.0, 0.6667, 0.494], ["Si", 0.0, 0.1667, 0.494], ["C", 0.1667, 0.6667, 0.4801], ["C", 0.3333, 0.0, 0.4801], ["C", 0.1667, 0.1667, 0.4801], ["C", 0.3333, 0.5, 0.4801], ["C", 0.5, 0.8333, 0.4801], ["C", 0.5, 0.3333, 0.4801], ["C", 0.6667, 0.6667, 0.4801], ["C", 0.8333, 0.0, 0.4801], ["C", 0.6667, 0.1667, 0.4801], ["C", 0.8333, 0.5, 0.4801], ["C", 0.0, 0.8333, 0.4801], ["C", 0.0, 0.3333, 0.4801], ["Si", 0.1667, 0.6667, 0.4384], ["Si", 0.3333, 0.0, 0.4384], ["Si", 0.1667, 0.1667, 0.4384], ["Si", 0.3333, 0.5, 0.4384], ["Si", 0.5, 0.8333, 0.4384], ["Si", 0.5, 0.3333, 0.4384], ["Si", 0.6667, 0.6667, 0.4384], ["Si", 0.8333, 0.0, 0.4384], ["Si", 0.6667, 0.1667, 0.4384], ["Si", 0.8333, 0.5, 0.4384], ["Si", 0.0, 0.8333, 0.4384], ["Si", 0.0, 0.3333, 0.4384], ["C", 1.0, 0.5, 0.4246], ["C", 0.1667, 0.8333, 0.4246], ["C", 0.0, 0.0, 0.4246], ["C", 0.1667, 0.3333, 0.4246], ["C", 0.3333, 0.6667, 0.4246], ["C", 0.3333, 0.1667, 0.4246], ["C", 0.5, 0.5, 0.4246], ["C", 0.6667, 0.8333, 0.4246], ["C", 0.5, 1.0, 0.4246], ["C", 0.6667, 0.3333, 0.4246], ["C", 0.8333, 0.6667, 0.4246], ["C", 0.8333, 0.1667, 0.4246], ["Si", 1.0, 0.5, 0.3828], ["Si", 0.1667, 0.8333, 0.3828], ["Si", 0.0, 0.0, 0.3828], ["Si", 0.1667, 0.3333, 0.3828], ["Si", 0.3333, 0.6667, 0.3828], ["Si", 0.3333, 0.1667, 0.3828], ["Si", 0.5, 0.5, 0.3828], ["Si", 0.6667, 0.8333, 0.3828], ["Si", 0.5, 1.0, 0.3828], ["Si", 0.6667, 0.3333, 0.3828], ["Si", 0.8333, 0.6667, 0.3828], ["Si", 0.8333, 0.1667, 0.3828], ["C", 0.1667, 0.6667, 0.3688], ["C", 0.3333, 0.0, 0.3688], ["C", 0.1667, 0.1667, 0.3688], ["C", 0.3333, 0.5, 0.3688], ["C", 0.5, 0.8333, 0.3688], ["C", 0.5, 0.3333, 0.3688], ["C", 0.6667, 0.6667, 0.3688], ["C", 0.8333, 0.0, 0.3688], ["C", 0.6667, 0.1667, 0.3688], ["C", 0.8333, 0.5, 0.3688], ["C", 0.0, 0.8333, 0.3688], ["C", 0.0, 0.3333, 0.3688], ["H", 0.1667, 0.6667, 0.3452], ["H", 0.3333, 0.0, 0.3452], ["H", 0.1667, 0.1667, 0.3452], ["H", 0.3333, 0.5, 0.3452], ["H", 0.5, 0.8333, 0.3452], ["H", 0.5, 0.3333, 0.3452], ["H", 0.6667, 0.6667, 0.3452], ["H", 0.8333, 0.0, 0.3452], ["H", 0.6667, 0.1667, 0.3452], ["H", 0.8333, 0.5, 0.3452], ["H", 0.0, 0.8333, 0.3452], ["H", 0.0, 0.3333, 0.3452], ["Si", 0.9999, 0.4998, 0.0007], ["Si", 0.1674, 0.836, 0.0019], ["Si", 0.9982, 0.0007, 0.9991], ["Si", 0.1684, 0.3367, 0.0013], ["Si", 0.3375, 0.6715, 0.0003], ["Si", 0.3363, 0.1725, 0.9988], ["Si", 0.5014, 0.4991, 0.0013], ["Si", 0.6688, 0.8353, 0.9982], ["Si", 0.4979, 0.0017, 0.9984], ["Si", 0.6684, 0.3372, 0.9992], ["Si", 0.8348, 0.6686, 0.0023], ["Si", 0.8323, 0.1677, 0.9977], ["C", 0.1685, 0.668, 0.0139], ["C", 0.3336, 0.0042, 0.0133], ["C", 0.1676, 0.1682, 0.0129], ["C", 0.336, 0.5033, 0.0144], ["C", 0.5028, 0.8375, 0.0131], ["C", 0.5016, 0.3343, 0.0142], ["C", 0.6665, 0.668, 0.0135], ["C", 0.8328, 0.0017, 0.0131], ["C", 0.6661, 0.1684, 0.0123], ["C", 0.8339, 0.5003, 0.0146], ["C", 0.0011, 0.8365, 0.0148], ["C", 0.9996, 0.3333, 0.0134], ["Si", 0.1671, 0.6667, 0.0558], ["Si", 0.3337, 0.0012, 0.0554], ["Si", 0.1667, 0.1666, 0.0553], ["Si", 0.3339, 0.5007, 0.056], ["Si", 0.501, 0.8346, 0.0552], ["Si", 0.5002, 0.3331, 0.0558], ["Si", 0.6664, 0.6672, 0.0557], ["Si", 0.8329, 0.0004, 0.055], ["Si", 0.6666, 0.1667, 0.0548], ["Si", 0.8331, 0.4995, 0.056], ["Si", 0.0002, 0.8343, 0.0561], ["Si", 0.9994, 0.3328, 0.0555], ["C", 0.1667, 0.5, 0.0694], ["C", 0.3333, 0.8333, 0.0694], ["C", 0.1667, 1.0, 0.0694], ["C", 0.3333, 0.3333, 0.0694], ["C", 0.5, 0.6667, 0.0694], ["C", 0.5, 0.1667, 0.0694], ["C", 0.6667, 0.5, 0.0694], ["C", 0.8333, 0.8333, 0.0694], ["C", 0.6667, 1.0, 0.0694], ["C", 0.8333, 0.3333, 0.0694], ["C", 0.0, 0.6667, 0.0694], ["C", 0.0, 0.1667, 0.0694], ["Si", 0.1667, 0.5, 0.1112], ["Si", 0.3333, 0.8333, 0.1112], ["Si", 0.1667, 1.0, 0.1112], ["Si", 0.3333, 0.3333, 0.1112], ["Si", 0.5, 0.6667, 0.1112], ["Si", 0.5, 0.1667, 0.1112], ["Si", 0.6667, 0.5, 0.1112], ["Si", 0.8333, 0.8333, 0.1112], ["Si", 0.6667, 1.0, 0.1112], ["Si", 0.8333, 0.3333, 0.1112], ["Si", 0.0, 0.6667, 0.1112], ["Si", 0.0, 0.1667, 0.1112], ["C", 0.1667, 0.6667, 0.1251], ["C", 0.3333, 0.0, 0.1251], ["C", 0.1667, 0.1667, 0.1251], ["C", 0.3333, 0.5, 0.1251], ["C", 0.5, 0.8333, 0.1251], ["C", 0.5, 0.3333, 0.1251], ["C", 0.6667, 0.6667, 0.1251], ["C", 0.8333, 0.0, 0.1251], ["C", 0.6667, 0.1667, 0.1251], ["C", 0.8333, 0.5, 0.1251], ["C", 0.0, 0.8333, 0.1251], ["C", 0.0, 0.3333, 0.1251], ["Si", 0.1667, 0.6667, 0.1668], ["Si", 0.3333, 0.0, 0.1668], ["Si", 0.1667, 0.1667, 0.1668], ["Si", 0.3333, 0.5, 0.1668], ["Si", 0.5, 0.8333, 0.1668], ["Si", 0.5, 0.3333, 0.1668], ["Si", 0.6667, 0.6667, 0.1668], ["Si", 0.8333, 0.0, 0.1668], ["Si", 0.6667, 0.1667, 0.1668], ["Si", 0.8333, 0.5, 0.1668], ["Si", 0.0, 0.8333, 0.1668], ["Si", 0.0, 0.3333, 0.1668], ["C", 1.0, 0.5, 0.1806], ["C", 0.1667, 0.8333, 0.1806], ["C", 0.0, 0.0, 0.1806], ["C", 0.1667, 0.3333, 0.1806], ["C", 0.3333, 0.6667, 0.1806], ["C", 0.3333, 0.1667, 0.1806], ["C", 0.5, 0.5, 0.1806], ["C", 0.6667, 0.8333, 0.1806], ["C", 0.5, 1.0, 0.1806], ["C", 0.6667, 0.3333, 0.1806], ["C", 0.8333, 0.6667, 0.1806], ["C", 0.8333, 0.1667, 0.1806], ["Si", 1.0, 0.5, 0.2224], ["Si", 0.1667, 0.8333, 0.2224], ["Si", 0.0, 0.0, 0.2224], ["Si", 0.1667, 0.3333, 0.2224], ["Si", 0.3333, 0.6667, 0.2224], ["Si", 0.3333, 0.1667, 0.2224], ["Si", 0.5, 0.5, 0.2224], ["Si", 0.6667, 0.8333, 0.2224], ["Si", 0.5, 1.0, 0.2224], ["Si", 0.6667, 0.3333, 0.2224], ["Si", 0.8333, 0.6667, 0.2224], ["Si", 0.8333, 0.1667, 0.2224], ["C", 0.1667, 0.6667, 0.2363], ["C", 0.3333, 0.0, 0.2363], ["C", 0.1667, 0.1667, 0.2363], ["C", 0.3333, 0.5, 0.2363], ["C", 0.5, 0.8333, 0.2363], ["C", 0.5, 0.3333, 0.2363], ["C", 0.6667, 0.6667, 0.2363], ["C", 0.8333, 0.0, 0.2363], ["C", 0.6667, 0.1667, 0.2363], ["C", 0.8333, 0.5, 0.2363], ["C", 0.0, 0.8333, 0.2363], ["C", 0.0, 0.3333, 0.2363], ["H", 0.1667, 0.6667, 0.26], ["H", 0.3333, 0.0, 0.26], ["H", 0.1667, 0.1667, 0.26], ["H", 0.3333, 0.5, 0.26], ["H", 0.5, 0.8333, 0.26], ["H", 0.5, 0.3333, 0.26], ["H", 0.6667, 0.6667, 0.26], ["H", 0.8333, 0.0, 0.26], ["H", 0.6667, 0.1667, 0.26], ["H", 0.8333, 0.5, 0.26], ["H", 0.0, 0.8333, 0.26], ["H", 0.0, 0.3333, 0.26], ["Al", 0.328, 0.541, 0.7282], ["O", 0.8225, 0.6604, 0.6414], ["O", 0.7746, 0.3503, 0.864], ["O", 0.135, 0.8299, 0.6398], ["O", 0.9556, 0.6629, 0.9156], ["Al", 0.8207, 0.9741, 0.66], ["Al", 0.5141, 0.556, 0.8936], ["O", 0.9948, 0.5107, 0.9644], ["O", 0.0378, 0.4138, 0.908], ["O", 0.8261, 0.3048, 0.7801], ["O", 0.7494, 0.7269, 0.8336], ["O", 0.7383, 0.9824, 0.7751], ["Pr", 0.559, 0.9009, 0.925], ["O", 0.3416, 0.5083, 0.912], ["O", 0.3083, 0.8087, 0.6891], ["Pr", 0.0138, 0.1918, 0.9288], ["Pr", 0.7903, 0.9099, 0.73], ["O", 0.1697, 0.2074, 0.6959], ["O", 0.506, 0.5887, 0.7911], ["O", 0.2762, 0.3773, 0.748], ["O", 0.5936, 0.4729, 0.9126], ["O", 0.2767, 0.0095, 0.8677], ["Pr", 0.8391, 0.8114, 0.9251], ["Pr", 0.5319, 0.1954, 0.7634], ["O", 0.2048, 0.5256, 0.8582], ["Al", 0.317, 0.9154, 0.7191], ["O", 0.67, 0.3503, 0.6438], ["O", 0.7024, 0.9807, 0.6895], ["O", 0.6717, 0.8283, 0.962], ["O", 0.3029, 0.6815, 0.6394], ["O", 0.5218, 0.6289, 0.7206], ["Al", 0.515, 0.3334, 0.9414], ["Pr", 0.8179, 0.4072, 0.9142], ["Al", 0.3222, 0.2056, 0.6814], ["O", 0.0268, 0.7204, 0.6866], ["Al", 0.8818, 0.342, 0.7427], ["O", 0.8909, 0.7566, 0.7415], ["Pr", 0.9728, 0.4621, 0.8299], ["O", 0.5384, 0.9923, 0.8738], ["O", 0.8459, 0.1463, 0.6427], ["Al", 0.2068, 0.5526, 0.8976], ["O", 0.0604, 0.0549, 0.7518], ["Al", 0.0459, 0.8834, 0.7604], ["O", 0.1562, 0.6529, 0.7984], ["O", 0.295, 0.6574, 0.7486], ["Al", 0.9371, 0.7897, 0.8319], ["O", 0.8505, 0.6732, 0.9664], ["O", 0.7236, 0.2771, 0.7224], ["Al", 0.1275, 0.2204, 0.7323], ["Al", 0.1657, 0.7077, 0.6626], ["Al", 0.5703, 0.4889, 0.719], ["O", 0.4791, 0.9921, 0.9625], ["Al", 0.565, 0.643, 0.8271], ["O", 0.4911, 0.3692, 0.6883], ["Al", 0.9699, 0.8171, 0.6608], ["O", 0.8881, 0.1648, 0.8243], ["O", 0.5106, 0.7763, 0.8319], ["O", 0.6637, 0.3515, 0.9629], ["O", 0.3325, 0.1645, 0.6441], ["O", 0.8358, 0.1744, 0.9619], ["Al", 0.3944, 0.402, 0.7803], ["O", 0.1853, 0.3554, 0.9649], ["Al", 0.7605, 0.1314, 0.7965], ["Pr", 0.5324, 0.1946, 0.8605], ["Al", 0.1412, 0.66, 0.7606], ["O", 0.6767, 0.8391, 0.6387], ["Pr", 0.5977, 0.1396, 0.6814], ["O", 0.0245, 0.8765, 0.7981], ["Pr", 0.0501, 0.3428, 0.6746], ["O", 0.4846, 0.4811, 0.9642], ["O", 0.1569, 0.8243, 0.9652], ["O", 0.2442, 0.3844, 0.8082], ["Pr", 0.4811, 0.7363, 0.6735], ["O", 0.2544, 0.5261, 0.6937], ["O", 0.9789, 0.5404, 0.739], ["O", 0.5418, 0.4129, 0.7535], ["O", 0.1857, 0.3344, 0.6402], ["O", 0.1983, 0.2367, 0.8603], ["O", 0.3574, 0.2242, 0.7922], ["O", 0.5274, 0.5301, 0.6418], ["Pr", 0.7346, 0.9545, 0.8568], ["O", 0.979, 0.976, 0.6392], ["Pr", 0.0936, 0.133, 0.8076], ["O", 0.0255, 0.5269, 0.6438], ["Al", 0.6509, 0.492, 0.6618], ["O", 0.5057, 0.9892, 0.6419], ["O", 0.806, 0.0181, 0.9053], ["Al", 0.1426, 0.0594, 0.8723], ["O", 0.0092, 0.6844, 0.8452], ["O", 0.9839, 0.2606, 0.7304], ["O", 0.501, 0.2019, 0.9129], ["O", 0.0951, 0.0256, 0.9092], ["O", 0.4739, 0.9695, 0.7408], ["Al", 0.0044, 0.6689, 0.9519], ["Al", 0.2751, 0.4128, 0.846], ["O", 0.5771, 0.0749, 0.8061], ["Pr", 0.4819, 0.8172, 0.7813], ["O", 0.6206, 0.7426, 0.8957], ["Al", 0.9095, 0.6397, 0.7166], ["O", 0.7374, 0.5575, 0.6988], ["O", 0.2852, 0.7425, 0.9006], ["O", 0.3556, 0.0862, 0.7045], ["O", 0.9887, 0.9585, 0.8505], ["O", 0.8796, 0.8795, 0.6857], ["O", 0.3538, 0.1898, 0.9621], ["Al", 0.3421, 0.507, 0.9512], ["O", 0.9936, 0.9978, 0.9633], ["Pr", 0.2874, 0.9906, 0.9258], ["Pr", 0.294, 0.8023, 0.8511], ["O", 0.3482, 0.664, 0.9638], ["O", 0.465, 0.5061, 0.8551], ["O", 0.1747, 0.837, 0.7471]]}, "structure_after_r2scan": {"lattice_angstrom": [[9.228, 5.328, 0.0], [-9.228, 5.328, 0.0], [0.0, 0.0, 45.282]], "sites_fractional": [["Si", 0.004, 0.5043, 0.6073], ["Si", 0.1621, 0.8352, 0.6037], ["Si", 0.9978, 0.9978, 0.6034], ["Si", 0.1713, 0.3327, 0.6051], ["Si", 0.3266, 0.6689, 0.6038], ["Si", 0.3324, 0.1661, 0.608], ["Si", 0.5021, 0.5053, 0.606], ["Si", 0.6665, 0.8325, 0.6029], ["Si", 0.4998, 0.9965, 0.6068], ["Si", 0.6663, 0.3341, 0.607], ["Si", 0.8295, 0.6644, 0.6046], ["Si", 0.8357, 0.164, 0.6065], ["C", 0.1622, 0.6683, 0.5903], ["C", 0.3338, 0.0007, 0.5926], ["C", 0.1671, 0.1643, 0.5915], ["C", 0.3346, 0.5035, 0.5918], ["C", 0.4985, 0.832, 0.5909], ["C", 0.4993, 0.3342, 0.5931], ["C", 0.6668, 0.6665, 0.5902], ["C", 0.833, 0.0009, 0.5903], ["C", 0.668, 0.1673, 0.5936], ["C", 0.8338, 0.4987, 0.5928], ["C", 0.9958, 0.8312, 0.5902], ["C", 0.001, 0.3345, 0.5932], ["Si", 0.1653, 0.6666, 0.5492], ["Si", 0.3337, 0.0004, 0.5503], ["Si", 0.1672, 0.1661, 0.5498], ["Si", 0.3341, 0.5008, 0.5499], ["Si", 0.4994, 0.833, 0.5495], ["Si", 0.4996, 0.3332, 0.5506], ["Si", 0.6666, 0.6663, 0.5491], ["Si", 0.8334, 0.0007, 0.5491], ["Si", 0.667, 0.167, 0.5506], ["Si", 0.8336, 0.4995, 0.5502], ["Si", 0.9989, 0.8326, 0.549], ["Si", 0.9997, 0.3336, 0.5505], ["C", 0.1667, 0.5, 0.5358], ["C", 0.3333, 0.8333, 0.5358], ["C", 0.1667, 1.0, 0.5358], ["C", 0.3333, 0.3333, 0.5358], ["C", 0.5, 0.6667, 0.5358], ["C", 0.5, 0.1667, 0.5358], ["C", 0.6667, 0.5, 0.5358], ["C", 0.8333, 0.8333, 0.5358], ["C", 0.6667, 1.0, 0.5358], ["C", 0.8333, 0.3333, 0.5358], ["C", 0.0, 0.6667, 0.5358], ["C", 0.0, 0.1667, 0.5358], ["Si", 0.1667, 0.5, 0.494], ["Si", 0.3333, 0.8333, 0.494], ["Si", 0.1667, 1.0, 0.494], ["Si", 0.3333, 0.3333, 0.494], ["Si", 0.5, 0.6667, 0.494], ["Si", 0.5, 0.1667, 0.494], ["Si", 0.6667, 0.5, 0.494], ["Si", 0.8333, 0.8333, 0.494], ["Si", 0.6667, 1.0, 0.494], ["Si", 0.8333, 0.3333, 0.494], ["Si", 0.0, 0.6667, 0.494], ["Si", 0.0, 0.1667, 0.494], ["C", 0.1667, 0.6667, 0.4801], ["C", 0.3333, 0.0, 0.4801], ["C", 0.1667, 0.1667, 0.4801], ["C", 0.3333, 0.5, 0.4801], ["C", 0.5, 0.8333, 0.4801], ["C", 0.5, 0.3333, 0.4801], ["C", 0.6667, 0.6667, 0.4801], ["C", 0.8333, 0.0, 0.4801], ["C", 0.6667, 0.1667, 0.4801], ["C", 0.8333, 0.5, 0.4801], ["C", 0.0, 0.8333, 0.4801], ["C", 0.0, 0.3333, 0.4801], ["Si", 0.1667, 0.6667, 0.4384], ["Si", 0.3333, 0.0, 0.4384], ["Si", 0.1667, 0.1667, 0.4384], ["Si", 0.3333, 0.5, 0.4384], ["Si", 0.5, 0.8333, 0.4384], ["Si", 0.5, 0.3333, 0.4384], ["Si", 0.6667, 0.6667, 0.4384], ["Si", 0.8333, 0.0, 0.4384], ["Si", 0.6667, 0.1667, 0.4384], ["Si", 0.8333, 0.5, 0.4384], ["Si", 0.0, 0.8333, 0.4384], ["Si", 0.0, 0.3333, 0.4384], ["C", 1.0, 0.5, 0.4246], ["C", 0.1667, 0.8333, 0.4246], ["C", 0.0, 0.0, 0.4246], ["C", 0.1667, 0.3333, 0.4246], ["C", 0.3333, 0.6667, 0.4246], ["C", 0.3333, 0.1667, 0.4246], ["C", 0.5, 0.5, 0.4246], ["C", 0.6667, 0.8333, 0.4246], ["C", 0.5, 1.0, 0.4246], ["C", 0.6667, 0.3333, 0.4246], ["C", 0.8333, 0.6667, 0.4246], ["C", 0.8333, 0.1667, 0.4246], ["Si", 1.0, 0.5, 0.3828], ["Si", 0.1667, 0.8333, 0.3828], ["Si", 0.0, 0.0, 0.3828], ["Si", 0.1667, 0.3333, 0.3828], ["Si", 0.3333, 0.6667, 0.3828], ["Si", 0.3333, 0.1667, 0.3828], ["Si", 0.5, 0.5, 0.3828], ["Si", 0.6667, 0.8333, 0.3828], ["Si", 0.5, 1.0, 0.3828], ["Si", 0.6667, 0.3333, 0.3828], ["Si", 0.8333, 0.6667, 0.3828], ["Si", 0.8333, 0.1667, 0.3828], ["C", 0.1667, 0.6667, 0.3688], ["C", 0.3333, 0.0, 0.3688], ["C", 0.1667, 0.1667, 0.3688], ["C", 0.3333, 0.5, 0.3688], ["C", 0.5, 0.8333, 0.3688], ["C", 0.5, 0.3333, 0.3688], ["C", 0.6667, 0.6667, 0.3688], ["C", 0.8333, 0.0, 0.3688], ["C", 0.6667, 0.1667, 0.3688], ["C", 0.8333, 0.5, 0.3688], ["C", 0.0, 0.8333, 0.3688], ["C", 0.0, 0.3333, 0.3688], ["H", 0.1667, 0.6667, 0.3452], ["H", 0.3333, 0.0, 0.3452], ["H", 0.1667, 0.1667, 0.3452], ["H", 0.3333, 0.5, 0.3452], ["H", 0.5, 0.8333, 0.3452], ["H", 0.5, 0.3333, 0.3452], ["H", 0.6667, 0.6667, 0.3452], ["H", 0.8333, 0.0, 0.3452], ["H", 0.6667, 0.1667, 0.3452], ["H", 0.8333, 0.5, 0.3452], ["H", 0.0, 0.8333, 0.3452], ["H", 0.0, 0.3333, 0.3452], ["Si", 0.9991, 0.4976, 0.0006], ["Si", 0.1664, 0.8336, 0.0014], ["Si", 0.9967, 0.9982, 0.9991], ["Si", 0.1668, 0.3335, 0.0012], ["Si", 0.3371, 0.6683, 1.0], ["Si", 0.335, 0.1687, 0.9987], ["Si", 0.5007, 0.4959, 0.0012], ["Si", 0.6684, 0.8322, 0.9983], ["Si", 0.4971, 0.9978, 0.9978], ["Si", 0.6676, 0.3344, 0.9996], ["Si", 0.8344, 0.6662, 0.0023], ["Si", 0.8321, 0.1665, 0.9976], ["C", 0.1684, 0.6662, 0.0136], ["C", 0.3331, 0.0012, 0.0129], ["C", 0.1668, 0.1657, 0.0128], ["C", 0.335, 0.5003, 0.0143], ["C", 0.5022, 0.8345, 0.0129], ["C", 0.5005, 0.3314, 0.0142], ["C", 0.666, 0.6651, 0.0135], ["C", 0.8318, 0.9999, 0.013], ["C", 0.6651, 0.1656, 0.0121], ["C", 0.8333, 0.4981, 0.0147], ["C", 0.0007, 0.8346, 0.0147], ["C", 0.9992, 0.3318, 0.0135], ["Si", 0.1671, 0.6664, 0.0556], ["Si", 0.3335, 0.0006, 0.0552], ["Si", 0.1666, 0.166, 0.0551], ["Si", 0.3337, 0.5003, 0.0559], ["Si", 0.5009, 0.8341, 0.055], ["Si", 0.5, 0.3326, 0.0557], ["Si", 0.6663, 0.6666, 0.0556], ["Si", 0.8326, 0.0001, 0.0549], ["Si", 0.6663, 0.166, 0.0546], ["Si", 0.833, 0.4991, 0.0559], ["Si", 0.0002, 0.8341, 0.0559], ["Si", 0.9993, 0.3326, 0.0554], ["C", 0.1667, 0.5, 0.0694], ["C", 0.3333, 0.8333, 0.0694], ["C", 0.1667, 1.0, 0.0694], ["C", 0.3333, 0.3333, 0.0694], ["C", 0.5, 0.6667, 0.0694], ["C", 0.5, 0.1667, 0.0694], ["C", 0.6667, 0.5, 0.0694], ["C", 0.8333, 0.8333, 0.0694], ["C", 0.6667, 1.0, 0.0694], ["C", 0.8333, 0.3333, 0.0694], ["C", 0.0, 0.6667, 0.0694], ["C", 0.0, 0.1667, 0.0694], ["Si", 0.1667, 0.5, 0.1112], ["Si", 0.3333, 0.8333, 0.1112], ["Si", 0.1667, 1.0, 0.1112], ["Si", 0.3333, 0.3333, 0.1112], ["Si", 0.5, 0.6667, 0.1112], ["Si", 0.5, 0.1667, 0.1112], ["Si", 0.6667, 0.5, 0.1112], ["Si", 0.8333, 0.8333, 0.1112], ["Si", 0.6667, 1.0, 0.1112], ["Si", 0.8333, 0.3333, 0.1112], ["Si", 0.0, 0.6667, 0.1112], ["Si", 0.0, 0.1667, 0.1112], ["C", 0.1667, 0.6667, 0.1251], ["C", 0.3333, 0.0, 0.1251], ["C", 0.1667, 0.1667, 0.1251], ["C", 0.3333, 0.5, 0.1251], ["C", 0.5, 0.8333, 0.1251], ["C", 0.5, 0.3333, 0.1251], ["C", 0.6667, 0.6667, 0.1251], ["C", 0.8333, 0.0, 0.1251], ["C", 0.6667, 0.1667, 0.1251], ["C", 0.8333, 0.5, 0.1251], ["C", 0.0, 0.8333, 0.1251], ["C", 0.0, 0.3333, 0.1251], ["Si", 0.1667, 0.6667, 0.1668], ["Si", 0.3333, 0.0, 0.1668], ["Si", 0.1667, 0.1667, 0.1668], ["Si", 0.3333, 0.5, 0.1668], ["Si", 0.5, 0.8333, 0.1668], ["Si", 0.5, 0.3333, 0.1668], ["Si", 0.6667, 0.6667, 0.1668], ["Si", 0.8333, 0.0, 0.1668], ["Si", 0.6667, 0.1667, 0.1668], ["Si", 0.8333, 0.5, 0.1668], ["Si", 0.0, 0.8333, 0.1668], ["Si", 0.0, 0.3333, 0.1668], ["C", 1.0, 0.5, 0.1806], ["C", 0.1667, 0.8333, 0.1806], ["C", 0.0, 0.0, 0.1806], ["C", 0.1667, 0.3333, 0.1806], ["C", 0.3333, 0.6667, 0.1806], ["C", 0.3333, 0.1667, 0.1806], ["C", 0.5, 0.5, 0.1806], ["C", 0.6667, 0.8333, 0.1806], ["C", 0.5, 1.0, 0.1806], ["C", 0.6667, 0.3333, 0.1806], ["C", 0.8333, 0.6667, 0.1806], ["C", 0.8333, 0.1667, 0.1806], ["Si", 1.0, 0.5, 0.2224], ["Si", 0.1667, 0.8333, 0.2224], ["Si", 0.0, 0.0, 0.2224], ["Si", 0.1667, 0.3333, 0.2224], ["Si", 0.3333, 0.6667, 0.2224], ["Si", 0.3333, 0.1667, 0.2224], ["Si", 0.5, 0.5, 0.2224], ["Si", 0.6667, 0.8333, 0.2224], ["Si", 0.5, 1.0, 0.2224], ["Si", 0.6667, 0.3333, 0.2224], ["Si", 0.8333, 0.6667, 0.2224], ["Si", 0.8333, 0.1667, 0.2224], ["C", 0.1667, 0.6667, 0.2363], ["C", 0.3333, 0.0, 0.2363], ["C", 0.1667, 0.1667, 0.2363], ["C", 0.3333, 0.5, 0.2363], ["C", 0.5, 0.8333, 0.2363], ["C", 0.5, 0.3333, 0.2363], ["C", 0.6667, 0.6667, 0.2363], ["C", 0.8333, 0.0, 0.2363], ["C", 0.6667, 0.1667, 0.2363], ["C", 0.8333, 0.5, 0.2363], ["C", 0.0, 0.8333, 0.2363], ["C", 0.0, 0.3333, 0.2363], ["H", 0.1667, 0.6667, 0.26], ["H", 0.3333, 0.0, 0.26], ["H", 0.1667, 0.1667, 0.26], ["H", 0.3333, 0.5, 0.26], ["H", 0.5, 0.8333, 0.26], ["H", 0.5, 0.3333, 0.26], ["H", 0.6667, 0.6667, 0.26], ["H", 0.8333, 0.0, 0.26], ["H", 0.6667, 0.1667, 0.26], ["H", 0.8333, 0.5, 0.26], ["H", 0.0, 0.8333, 0.26], ["H", 0.0, 0.3333, 0.26], ["Al", 0.3278, 0.5354, 0.7275], ["O", 0.8213, 0.6578, 0.6418], ["O", 0.7757, 0.338, 0.8662], ["O", 0.1327, 0.8259, 0.6401], ["O", 0.9481, 0.6512, 0.9154], ["Al", 0.8176, 0.9712, 0.6604], ["Al", 0.512, 0.542, 0.8935], ["O", 0.994, 0.5077, 0.9643], ["O", 0.0329, 0.3999, 0.908], ["O", 0.841, 0.3034, 0.7826], ["O", 0.7453, 0.7157, 0.8334], ["O", 0.7267, 0.9776, 0.7752], ["Pr", 0.5506, 0.8792, 0.925], ["O", 0.3391, 0.4969, 0.912], ["O", 0.3081, 0.8055, 0.6894], ["Pr", 0.0103, 0.1809, 0.9293], ["Pr", 0.7801, 0.9013, 0.7304], ["O", 0.166, 0.1994, 0.6959], ["O", 0.4962, 0.5757, 0.7913], ["O", 0.2743, 0.3718, 0.7473], ["O", 0.5903, 0.4593, 0.9128], ["O", 0.2757, 0.9954, 0.8682], ["Pr", 0.8384, 0.806, 0.9263], ["Pr", 0.5321, 0.1872, 0.7649], ["O", 0.1992, 0.5111, 0.8585], ["Al", 0.3151, 0.9149, 0.7187], ["O", 0.6686, 0.3464, 0.6444], ["O", 0.6959, 0.976, 0.6899], ["O", 0.6709, 0.8215, 0.9621], ["O", 0.3033, 0.6815, 0.6394], ["O", 0.5248, 0.6288, 0.7211], ["Al", 0.5126, 0.3227, 0.9415], ["Pr", 0.8118, 0.3936, 0.9171], ["Al", 0.321, 0.2042, 0.6809], ["O", 0.0247, 0.7159, 0.6871], ["Al", 0.8856, 0.3438, 0.7444], ["O", 0.8828, 0.7528, 0.7414], ["Pr", 0.9608, 0.4298, 0.8341], ["O", 0.5382, 0.9723, 0.875], ["O", 0.8459, 0.1462, 0.6436], ["Al", 0.2024, 0.5402, 0.898], ["O", 0.0491, 0.0522, 0.7526], ["Al", 0.0389, 0.8812, 0.7595], ["O", 0.2241, 0.7184, 0.798], ["O", 0.2881, 0.6459, 0.7481], ["Al", 0.9327, 0.7732, 0.8305], ["O", 0.8512, 0.6698, 0.9664], ["O", 0.7232, 0.2743, 0.7251], ["Al", 0.1225, 0.2165, 0.7321], ["Al", 0.1655, 0.7056, 0.6627], ["Al", 0.5706, 0.4837, 0.7196], ["O", 0.4777, 0.9832, 0.9619], ["Al", 0.5604, 0.6316, 0.8269], ["O", 0.4893, 0.3677, 0.6885], ["Al", 0.9677, 0.8143, 0.6613], ["O", 0.8827, 0.1451, 0.826], ["O", 0.5097, 0.7671, 0.8323], ["O", 0.6627, 0.3468, 0.9632], ["O", 0.333, 0.1621, 0.6439], ["O", 0.8387, 0.1769, 0.9617], ["Al", 0.3869, 0.3895, 0.7797], ["O", 0.1815, 0.3487, 0.9646], ["Al", 0.7594, 0.1242, 0.7978], ["Pr", 0.5341, 0.1709, 0.8602], ["Al", 0.1521, 0.6741, 0.7617], ["O", 0.6745, 0.8369, 0.6389], ["Pr", 0.5974, 0.142, 0.6813], ["O", 0.0174, 0.8654, 0.7971], ["Pr", 0.0531, 0.3411, 0.6742], ["O", 0.4825, 0.4742, 0.9642], ["O", 0.1547, 0.8216, 0.9645], ["O", 0.2341, 0.3712, 0.8081], ["Pr", 0.4799, 0.7351, 0.6733], ["O", 0.2602, 0.5243, 0.6928], ["O", 0.9803, 0.5446, 0.7424], ["O", 0.5374, 0.4039, 0.7539], ["O", 0.1876, 0.3297, 0.6401], ["O", 0.194, 0.2212, 0.8596], ["O", 0.3485, 0.2112, 0.7916], ["O", 0.5269, 0.5284, 0.6421], ["Pr", 0.7347, 0.9343, 0.8577], ["O", 0.9761, 0.9725, 0.6395], ["Pr", 0.0901, 0.1176, 0.8085], ["O", 0.0266, 0.5221, 0.6442], ["Al", 0.6505, 0.4903, 0.6621], ["O", 0.5072, 0.9878, 0.6423], ["O", 0.8018, 0.0041, 0.9064], ["Al", 0.1413, 0.0451, 0.8725], ["O", 0.0018, 0.6603, 0.8408], ["O", 0.9867, 0.2669, 0.729], ["O", 0.5073, 0.1912, 0.9135], ["O", 0.0958, 0.0174, 0.9096], ["O", 0.4622, 0.9627, 0.7429], ["Al", 0.0035, 0.6646, 0.9513], ["Al", 0.2712, 0.3988, 0.8457], ["O", 0.5849, 0.091, 0.8097], ["Pr", 0.4714, 0.7984, 0.7813], ["O", 0.6217, 0.7282, 0.8961], ["Al", 0.9093, 0.6374, 0.7175], ["O", 0.7373, 0.5499, 0.6993], ["O", 0.2824, 0.7296, 0.9017], ["O", 0.3616, 0.0862, 0.7033], ["O", 0.9887, 0.9405, 0.8506], ["O", 0.8754, 0.8763, 0.6859], ["O", 0.3518, 0.1815, 0.9618], ["Al", 0.3397, 0.4984, 0.9513], ["O", 0.9899, 0.9946, 0.9633], ["Pr", 0.2912, 0.9827, 0.9254], ["Pr", 0.2936, 0.7879, 0.8502], ["O", 0.3489, 0.6576, 0.9634], ["O", 0.4605, 0.4947, 0.8552], ["O", 0.1676, 0.8377, 0.7452]]}, "definitions": "The barrier for holes is the channel's valence edge less the insulator's, and that for electrons is the insulator's conduction edge less the channel's. By our own rule, the glass's valence edge passes over one filled level for every 20 anions, which in oxides usually puts it 0.2 to 0.7 eV under the highest, and with nitrogen can put it further. Its conduction edge passes over up to as many empty levels that are spread over fewer than ten atoms.", "run_times": ["r²SCAN and HSE06 on the channel's crystal in our DFT code (8 atoms): 8 s on 16 vCPUs (Intel Xeon).", "melt, quench and vibrations of the glass with PET-MAD, 6 runs (105 atoms): 2,130 to 2,552 s each on 4 vCPUs (AMD EPYC).", "r²SCAN relaxation of the glass in our DFT code, 6 runs (105 atoms): 150 to 435 s each on 16 vCPUs (AMD EPYC, Intel Xeon).", "levels of the glass in our DFT code, once with HSE06 and twice with dielectric-dependent PBE0, 6 runs (105 atoms): 235 to 330 s each on 16 vCPUs (AMD EPYC).", "melt and quench of the insulator on the channel with PET-MAD, 10 runs (280 atoms): 670 to 3,869 s each on 16 vCPUs (AMD EPYC, Intel Xeon).", "r²SCAN relaxation of the stack in our DFT code, 10 runs (376 atoms): 255 to 521 s each on 16 vCPUs (AMD EPYC, Intel Xeon)."]}